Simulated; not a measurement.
{"formula": "C9H19ClN2O2S2Si", "space_group": "Pc", "property": "relaxed structure and formation energy", "method": {"name": "r²SCAN+rVV10", "program": "dft", "known_error": "On molecular and organic crystals with hydrogen in our tests, none with a Hubbard U, it put 14 formation energies 0.1 eV per atom below their measured enthalpies, and made volumes 5% too small, on average. Its competing phases and elements may have used any of our builds. Put on one zero, their energies agreed within 0.13 meV per atom in nine of ten, but about one magnetic run in fifty ended in another state."}, "notes": ["The hull is built from a list of measured and predicted phases of these elements, in the same method. Most of those were relaxed by a learned potential and then loosely by DFT, which in a few left the potential's cell as it was.", "The formation energy leaves out zero-point energy, which matters with so much hydrogen.", "The cohesive energy is relative to free atoms, and not to free molecules.", "An organic compound can lie far above the hull and still keep, since its bonds change only over high barriers.", "The groups are judged by their atoms' distances, and leave out bonds to metals.", "A label such as N1 counts that element's sites, in the structure's order.", "Our list of phases has no other structure of this formula, so none was compared.", "In a crystal of molecules, the gap in r²SCAN+rVV10 was typically 35 to 45% narrower than by G₀W₀ in our tests."], "values": {"formation_energy_eV_per_atom": -0.341, "energy_above_hull_meV_per_atom": 190, "cohesive_energy_eV_per_atom": 4.27, "band_gap_eV": 3.85, "gap_is_direct": true, "least_direct_gap_eV": 3.85, "density_g_per_cm3": 1.47, "volume_Å3_per_atom": 9.89, "magnetic_order": "none", "covalent_groups_of_non_metals_per_formula_unit": {"C9H19N2O2S2Si": 1}, "dimensions_of_bonding": 0, "is_polar": true, "nearest_neighbours_Å": {"H–C": 1.09, "C–O": 1.28, "N–C": 1.31, "C–S": 1.8, "Si–O": 1.84, "H–Cl": 2.41}, "neighbours": {"N1 and N2": "3 C at 1.31 to 1.47 Å", "H1, H2, H3, H4, H5, H6, H7, H8, H9, H10, H11, H12, H13, H14, H15, H16, H17, H18 and H19": "1 C at 1.09 to 1.10 Å", "Si": "2 O at 1.84 and 1.85 Å, 1 C at 1.86 Å and 2 S at 2.16 and 2.17 Å [SiO₂CS₂ trigonal bipyramid]", "C1, C2, C3 and C9": "3 H at 1.09 Å and 1 N at 1.46 to 1.47 Å", "C4 and C8": "1 O at 1.28 Å, 1 N at 1.31 Å (O–C–N 119°) and 1 C at 1.49 to 1.50 Å", "C5": "3 H at 1.09 Å and 1 Si at 1.86 Å", "C6 and C7": "2 H at 1.09 to 1.10 Å (108 to 109° apart), 1 C at 1.49 to 1.50 Å and 1 S at 1.80 to 1.81 Å (C–C–S 109 to 110°)", "O1 and O2": "1 C at 1.28 Å and 1 Si at 1.84 to 1.85 Å (C–O–Si 121 to 122°)", "S1 and S2": "1 C at 1.80 to 1.81 Å and 1 Si at 2.16 to 2.17 Å (C–S–Si 98°)", "Cl": "1 H at 2.41 Å"}, "lowest_mixture_of_other_formulas": [{"formula": "CH4", "space_group": "I-43m", "share_of_atoms": 0.382, "formation_energy_eV_per_atom": -0.258, "structure_is_from": "the Materials Project"}, {"formula": "C", "share_of_atoms": 0.174}, {"formula": "NH4Cl", "space_group": "P-43m", "share_of_atoms": 0.167, "formation_energy_eV_per_atom": -0.706, "structure_is_from": "the Materials Project"}, {"formula": "(NH4)2S5", "space_group": "P2_1/c", "share_of_atoms": 0.156, "formation_energy_eV_per_atom": -0.3, "structure_is_from": "the Materials Project"}, {"formula": "SiO2", "space_group": "P3_221", "share_of_atoms": 0.083, "formation_energy_eV_per_atom": -3.055, "structure_is_from": "the Materials Project"}, {"formula": "(NH4)2S", "space_group": "Fm-3m", "share_of_atoms": 0.038, "formation_energy_eV_per_atom": -0.377, "structure_is_from": "OQMD"}], "energy_above_that_mixture_meV_per_atom": 190}, "structure": {"cell": {"a": 7.861, "b": 9.21, "c": 12.449, "beta": 127.83}, "sites": [["N", "2a", 0.0071, 0.1456, 0.0055], ["N", "2a", 0.1886, 0.2661, 0.3068], ["H", "2a", 0.0119, 0.4355, 0.3101], ["H", "2a", 0.049, 0.0861, 0.3253], ["H", "2a", 0.0991, 0.1853, 0.8823], ["H", "2a", 0.2036, 0.0241, 0.6318], ["H", "2a", 0.1984, 0.3123, 0.0151], ["H", "2a", 0.2876, 0.1506, 0.4831], ["H", "2a", 0.3131, 0.1348, 0.0538], ["H", "2a", 0.3067, 0.0526, 0.3691], ["H", "2a", 0.3042, 0.4211, 0.5564], ["H", "2a", 0.5215, 0.4675, 0.1002], ["H", "2a", 0.5577, 0.3416, 0.6227], ["H", "2a", 0.5571, 0.1657, 0.3219], ["H", "2a", 0.586, 0.0608, 0.8654], ["H", "2a", 0.6032, 0.1894, 0.4802], ["H", "2a", 0.6847, 0.1177, 0.0306], ["H", "2a", 0.8629, 0.2769, 0.2198], ["H", "2a", 0.9575, 0.0795, 0.4762], ["H", "2a", 0.9582, 0.0087, 0.6096], ["H", "2a", 0.9463, 0.4014, 0.1491], ["Si", "2a", 0.5578, 0.4477, 0.8035], ["C", "2a", 0.0322, 0.0004, 0.559], ["C", "2a", 0.1652, 0.1977, 0.9887], ["C", "2a", 0.2098, 0.1309, 0.3756], ["C", "2a", 0.3497, 0.3206, 0.3142], ["C", "2a", 0.4788, 0.435, 0.6291], ["C", "2a", 0.5631, 0.2456, 0.39], ["C", "2a", 0.6395, 0.155, 0.9325], ["C", "2a", 0.824, 0.2162, 0.9424], ["C", "2a", 0.9894, 0.35, 0.2415], ["O", "2a", 0.3238, 0.4399, 0.2533], ["O", "2a", 0.8038, 0.3381, 0.8864], ["S", "2a", 0.4252, 0.2866, 0.8594], ["S", "2a", 0.7689, 0.3792, 0.4392], ["Cl", "2a", 0.6688, 0.0057, 0.6946]], "relaxed_in": "r²SCAN+rVV10", "before_relaxation": {"source": "a measured one from the Crystallography Open Database", "space_group": "Pc", "cell": {"a": 7.93, "b": 9.382, "c": 12.599, "beta": 127.5}, "sites": [["N", "2a", 0, 0.1441, 0], ["N", "2a", 0.1984, 0.2695, 0.3087], ["H", "2a", 0.0025, 0.4044, 0.3113], ["H", "2a", 0.0776, 0.089, 0.3265], ["H", "2a", 0.1156, 0.1872, 0.898], ["H", "2a", 0.1732, 0.0262, 0.6133], ["H", "2a", 0.1915, 0.2987, 0.0154], ["H", "2a", 0.2787, 0.1496, 0.4669], ["H", "2a", 0.2958, 0.1433, 0.0506], ["H", "2a", 0.3118, 0.0688, 0.3689], ["H", "2a", 0.3325, 0.4305, 0.5702], ["H", "2a", 0.5355, 0.4746, 0.1186], ["H", "2a", 0.5543, 0.3553, 0.628], ["H", "2a", 0.5714, 0.1804, 0.3367], ["H", "2a", 0.5756, 0.0703, 0.8604], ["H", "2a", 0.6039, 0.2049, 0.4742], ["H", "2a", 0.6754, 0.1183, 0.0101], ["H", "2a", 0.8795, 0.2794, 0.2034], ["H", "2a", 0.9518, 0.0688, 0.4745], ["H", "2a", 0.9559, 0.008, 0.5947], ["H", "2a", 0.9761, 0.4105, 0.175], ["Si", "2a", 0.5626, 0.4453, 0.807], ["C", "2a", 0.0221, 0.0019, 0.5498], ["C", "2a", 0.1645, 0.1978, 0.9902], ["C", "2a", 0.2183, 0.1328, 0.3732], ["C", "2a", 0.3587, 0.3247, 0.3182], ["C", "2a", 0.4873, 0.4383, 0.6357], ["C", "2a", 0.5719, 0.253, 0.3939], ["C", "2a", 0.6318, 0.1526, 0.9223], ["C", "2a", 0.8201, 0.214, 0.9378], ["C", "2a", 0.9974, 0.3474, 0.2442], ["O", "2a", 0.3326, 0.4433, 0.2585], ["O", "2a", 0.8038, 0.3362, 0.8862], ["S", "2a", 0.427, 0.2862, 0.8577], ["S", "2a", 0.7721, 0.3877, 0.4429], ["Cl", "2a", 0.6726, 0.0023, 0.6899]]}}, "measured": ["Measured at 100 K: a = 7.930 Å, b = 9.382 Å, c = 12.599 Å and β = 127.50° (Kalashnikova et al., Dalton transactions, 2012; COD 7020433). The relaxed volume is 4.3% smaller. In the measured cell, the relaxed fractional coordinates put every atom but H within 0.11 Å of its measured place, and every H within 0.32 Å. A measured place of H is often rough, above all where it was found with X-rays, which hardly see H and put it too near the atom that it is bonded to."], "notes_on_the_results": {"notes": ["DFT reaches this structure both by itself and after a learned potential has taken the relaxation's first steps. No distortion of lower symmetry was looked for, except any that an order of spins or orbitals brings, so the crystal may be unstable against one.", "The strongest bonds, judged by their lengths, form separate H₁₉SiC₉O₂N₂S₂ groups and single Cl atoms, and the shortest contact between those is H–H at 2.13 Å. That joins two of one kind of part, and not parts of different kinds. Between atoms other than H it is C–Cl at 3.19 Å.", "The formation energy is relative to N₂ molecules, H₂ molecules, diamond Si, graphite, O₂ molecules, orthorhombic S₈ and Cl₂ molecules.", "No moments survive from a start with parallel spins.", "The band gap is direct, at Γ."]}, "run_times": {"relaxation_and_ground_state": ["The learned potential PET-MAD, first guess at the structure, which DFT may not use (72 atoms): 60 s on 4 vCPUs (AMD EPYC).", "r²SCAN+rVV10 single point, 2 runs (72 atoms, spin-polarised): 20 s (12 k-points) and 52 s (16 k-points) on 16 vCPUs.", "r²SCAN+rVV10 relaxation, 3 runs (72 atoms): from 22 s (54 k-points, 2 steps) to 71 s (12 k-points, 14 steps) on 16 vCPUs, summing to 2.0 min.", "r²SCAN+rVV10 single point with band energies, 2 runs (72 atoms, 16 k-points): 35 s (bands at 59 k-points) and 59 s (bands at 32 k-points) on 16 vCPUs.", "Together these used 80 vCPU-minutes."]}}